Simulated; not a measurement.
{"formula": "BaGaNbO5", "space_group": "C2/c", "property": "spin–orbit splittings at the band edges", "method": {"name": "r²SCAN with spin–orbit coupling", "program": "dft", "known_error": "In our tests on 11 semiconductors with no atom heavier than tellurium, r²SCAN's split-off energies were typically 5% under the measured ones (in Carrier and Wei, arXiv:cond-mat/0403409), while its gaps are usually too narrow, and its spin splittings have had only one test against measurement (Sakano et al., arXiv:1205.3005)."}, "notes": ["The bands, and so the gap, were made self-consistent with spin–orbit coupling, with no atom moved.", "The crystal has an inversion, which with time reversal keeps every level twofold, so no band's spins are split.", "Coordinates of k are in the reciprocal axes of the conventional cell.", "The remaining notes are on the crystal's structure and ground state.", "In a wide-gap oxide of Ti, V, Nb, Ta, Mo or W, the gap in r²SCAN is typically 0 to 15% below the measured edge of absorption, by our tests."], "structure": {"cell": {"a": 7.077, "b": 9.462, "c": 7.559, "beta": 113.8}, "sites": [["Ba", "4e", 0, 0.3314, 0.25], ["Ga", "4e", 0, 0.6895, 0.25], ["Nb", "4a", 0, 0, 0], ["O", "4e", 0, 0.0541, 0.25], ["O", "8f", 0.089, 0.1971, 0.5991], ["O", "8f", 0.2073, 0.4323, 0.9064]], "relaxed_in": "r²SCAN", "starting_structure": "a calculated one from the Alexandria database"}, "values": {"r²SCAN_gap_without_the_coupling_eV": 3.42, "r²SCAN_gap_with_the_coupling_eV": 3.41, "valence_top_at": "near k = (0.34, 0.02, −0.08)", "conduction_bottom_at": "Γ", "valence_spin_splitting_meV": 0, "valence_spin_splitting_coefficient_α_eV_Å": 0, "conduction_spin_splitting_meV": 0, "conduction_spin_splitting_coefficient_α_eV_Å": 0}, "ground_state": {"method": "r²SCAN", "program": "dft", "energy_above_hull_meV_per_atom": 33, "magnetic_order": "none"}, "notes_on_the_results": {"notes": ["Without the coupling, neither edge is a threefold level that lies clear of the other bands, so no split-off energy is given."]}, "run_times": {"this_property": ["r²SCAN+SOC single point with band energies (16 atoms, 45 k-points, with a search for the band edges over many further k-points): 21 s on 16 vCPUs (AMD EPYC)."]}}